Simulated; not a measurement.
{"formula": "Zn4MnSe5", "space_group": "Cm", "property": "Bader charges", "method": {"name": "r²SCAN, with Bader's analysis of the density", "program": "our DFT code", "known_error": "In our tests on over 100 crystals, our DFT code's and VASP's mean charges of an element differed by 0.01 e in the median, and by about 0.3 e at most, in perchlorates, where our DFT code's match a calculation with all the electrons."}, "notes": ["Sites are numbered by element in the order of the structure's list, and are given only where an element's atoms differ by 0.05 e or more.", "A Bader charge is not an oxidation state: in a salt it's usually smaller, and in an alloy it also counts how the atoms share the space.", "Our own script averages the atoms' charges, and gives any maximum of the density on a bond between two like atoms of a non-metal or metalloid to those atoms.", "The remaining notes are on the crystal's structure and ground state.", "r²SCAN can choose the wrong magnetic order, or give one to a crystal that really has none."], "caution": "The crystal's structure or ground state is in some doubt; see the notes after the results.", "values": {"mean_charges_e": {"Zn": 0.83, "Mn": 1.13, "Se": -0.89}, "charges_of_unlike_sites_e": {"Se1": -0.91, "Se2": -0.98, "Se3": -0.83, "Se4": -0.83, "Se5": -0.91}, "mean_basin_volumes_Å3": {"Zn": 14.7, "Mn": 15.2, "Se": 31.6}}, "structure": {"cell": {"a": 13.385, "b": 4.019, "c": 9.894, "beta": 119.38}, "sites": [["Zn", "2a", 0, 0, 0], ["Zn", "2a", 0.1997, 0, 0.796], ["Zn", "2a", 0.4029, 0, 0.6061], ["Zn", "2a", 0.6043, 0, 0.4028], ["Mn", "2a", 0.8019, 0, 0.2009], ["Se", "2a", 0.0069, 0, 0.2525], ["Se", "2a", 0.1967, 0, 0.0423], ["Se", "2a", 0.4002, 0, 0.8525], ["Se", "2a", 0.6002, 0, 0.6486], ["Se", "2a", 0.8041, 0, 0.4582]], "relaxed_in": "r²SCAN", "starting_structure": "a calculated one from the Materials Project"}, "ground_state": {"method": "r²SCAN", "program": "our DFT code", "energy_above_hull_meV_per_atom": 7, "magnetic_order": "antiferromagnetic"}, "notes_on_the_results": {"notes": ["The remaining notes are on the crystal's structure and ground state.", "Without a U, the gap in r²SCAN of a compound with moments on an open d shell can be several times too narrow."]}, "run_times": {"this_property": ["Our DFT code, r²SCAN single point with Bader charges (20 atoms, 80 k-points, spin-polarised): 1.9 min on 16 vCPUs (AMD EPYC)."]}}